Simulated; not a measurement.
{"formula": "Ba2CuPuO6", "space_group": "I4/m", "property": "electric field gradients and quadrupole couplings", "method": {"name": "r²SCAN+U (U = 1 eV on Pu)", "program": "dft", "known_error": "In our tests on 74 crystals, none a known magnet or with a U, 83 quadrupole couplings lay typically 10% from the measured ones, but small ones can be far off, and in four salts with nearly degenerate d orbitals Fe's Mössbauer splittings were mostly 1.6 to 3 times too large."}, "notes": ["The gradients are for atoms at rest. Vzz is the tensor's principal value of largest size. A coupling is the size of eQVzz/h, for the isotope's tabulated quadrupole moment Q (Stone, IAEA, INDC(NDS)-0833, 2021). A site's number counts its element's sites in the structure's order.", "Spin–orbit coupling is left out, which can move the gradients at and beside Pu. In our tests it moved some heavy elements' by next to nothing, and Bi's in Bi₂Se₃ by over half.", "The remaining notes are on the crystal's structure and ground state.", "With spin–orbit coupling a gap in r²SCAN+U is usually too narrow, so it needn't be nearer the real one than the gap without.", "r²SCAN+U can choose the wrong magnetic order, or give one to a crystal that really has none."], "caution": "The crystal's structure or ground state is in some doubt; see the notes after the results.", "values": {"sites": {"Ba": {"Vzz_1e21_V_per_m2": -1.82, "asymmetry": 0.27, "isotope": "137Ba", "quadrupole_coupling_size_MHz": 10.4, "highest_NQR_line_MHz": 5.25}, "Cu": {"Vzz_1e21_V_per_m2": -13.0, "asymmetry": 0.02, "Vzz_axis": "along c", "isotope": "63Cu", "quadrupole_coupling_size_MHz": 69.1, "highest_NQR_line_MHz": 34.5}, "Pu": {"Vzz_1e21_V_per_m2": null}, "O1": {"Vzz_1e21_V_per_m2": 4.52, "asymmetry": 0.11, "isotope": "17O", "quadrupole_coupling_size_MHz": 2.8, "highest_NQR_line_MHz": 0.837}, "O2": {"Vzz_1e21_V_per_m2": 7.47, "asymmetry": 0.21, "isotope": "17O", "quadrupole_coupling_size_MHz": 4.62, "highest_NQR_line_MHz": 1.38}}}, "structure": {"cell": {"a": 5.762, "c": 8.757}, "sites": [["Ba", "4d", 0, 0.5, 0.25], ["Cu", "2a", 0, 0, 0], ["Pu", "2b", 0, 0, 0.5], ["O", "4e", 0, 0, 0.2748], ["O", "8h", 0.2341, 0.2461, 0]], "relaxed_in": "r²SCAN+U (U = 1 eV on Pu)", "starting_structure": "a calculated one, made by putting other elements into a structure from the Materials Project or the Crystallography Open Database and relaxing it with the learned potential PET-OMat"}, "ground_state": {"method": "r²SCAN+U", "program": "dft", "energy_above_hull_meV_per_atom": 3, "magnetic_order": "antiferromagnetic"}, "notes_on_the_results": {"notes": ["In 10²¹ V/m², Vzz comes out as +20.5 (asymmetry 0.12) at Pu. That isn't given as a value, since the f shell may be partly filled, and this calculation can't be relied on for which of its orbitals are filled.", "By Löwdin's projections, Cu's d orbitals hold 9.25 electrons, and dxy + dx²−y² − (dxz + dyz)/2 − dz² is −0.56, with z along the axis of Vzz. These counts move charge from anions to cations, so they compare only between sites with like neighbours, and to about 0.03 electron. A positive imbalance makes Vzz more positive, but uneven p orbitals, which aren't counted, often outweigh it.", "The gradients are those of the magnetic state, whose order, uneven filling of the orbitals or slight distortion can give a site a gradient or an asymmetry that the structure's symmetry forbids. Where it makes a site's atoms differ, the largest is given. Vzz runs from +7.14 to +7.47 at O2. An NQR line leaves out the hyperfine field of that order, which would split it.", "The remaining notes are on the crystal's structure and ground state.", "The crystal's structure is within 0.1 Å of space group I4/mmm.", "The ground state's moments on plutonium are the spins alone, without the orbital moments that spin–orbit coupling brings. The real moments on plutonium, and their order, may be quite different, or they may vanish.", "An order of the f orbitals strains the crystal by up to 0.4% and shifts atoms by up to 0.04 Å, which is averaged out in the structure that is given.", "The electrons with a U may settle in several states, and this is the lowest that a search found in this cell.", "The crystal has moments on Cu, which has no U, and in our tests on such compounds the gap in r²SCAN+U was typically a third of HSE06's."]}, "run_times": {"this_property": ["r²SCAN+U single point with electric field gradients (20 atoms, 168 k-points, spin-polarised): 2.1 min on 16 vCPUs (AMD EPYC).", "r²SCAN+U single point (20 atoms, 168 k-points, spin-polarised): 2.3 min on 16 vCPUs (AMD EPYC).", "Together these used 71 vCPU-minutes."]}}